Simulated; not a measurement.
{"formula": "Sc2Pt2Bi", "space_group": "P4/mbm", "property": "electric field gradients and quadrupole couplings", "method": {"name": "r²SCAN", "program": "dft", "known_error": "These runs use's own PAW data, which differ from the ground state's."}, "notes": ["Spin–orbit coupling is left out, which can move the gradients at and beside Pt and Bi. In our tests it moved some heavy elements' by next to nothing, and Bi's in Bi₂Se₃ by over half.", "We haven't compared a gradient at Pt with measurement, so the known error doesn't cover it."], "caution": "Some of these results are doubtful; see the notes after them.", "values": {"sites": {"Sc": {"Vzz_1e21_V_per_m2": 4.33, "asymmetry": 0.45, "isotope": "45Sc", "quadrupole_coupling_size_MHz": 23.0, "highest_NQR_line_MHz": 4.83}, "Pt": {"Vzz_1e21_V_per_m2": -17.9, "asymmetry": 0.39}, "Bi": {"Vzz_1e21_V_per_m2": 7.9, "asymmetry": 0.0, "Vzz_axis": "along c (towards a neighbouring Bi)", "isotope": "209Bi", "quadrupole_coupling_size_MHz": 80.7, "highest_NQR_line_MHz": 13.4}}}, "structure": {"cell": {"a": 7.747, "c": 3.308}, "sites": [["Sc", "4g", 0.1608, 0.6608, 0], ["Pt", "4h", 0.3708, 0.8708, 0.5], ["Bi", "2b", 0, 0, 0.5]], "relaxed_in": "r²SCAN", "starting_structure": "a calculated one from the Alexandria database"}, "ground_state": {"method": "r²SCAN", "program": "dft", "energy_above_hull_meV_per_atom": 94, "magnetic_order": "none"}, "notes_on_the_results": {"notes": ["The gradients are for atoms at rest. Vzz is the tensor's principal value of largest size. A coupling is the size of eQVzz/h, for the isotope's tabulated quadrupole moment Q (Stone, IAEA, INDC(NDS)-0833, 2021, and for Bi arXiv:2503.19488).", "At Bi, a coarser mesh of k-points changes the gradient by 21%.", "By Löwdin's projections in the DFT code, Bi's p orbital along the axis of Vzz holds 1.08 electrons, and the two across it 1.23 each on average. These counts move charge from anions to cations, so they compare only between sites with like neighbours, and to about 0.03 electron. In our tests an imbalance of under 0.2 electron followed the gradient poorly.", "The gradient at Pt is what is left of large parts that cancel.", "At Sc and Pt, a coarser mesh of k-points may change the gradient by up to a quarter, or by 0.04 × 10²¹ V/m² where it is small."]}, "run_times": {"this_property": ["r²SCAN single point with electric field gradients (10 atoms, 2,106 k-points): 2.5 min on 4 vCPUs (Intel Xeon).", "r²SCAN single point with electric field gradients on a coarser k-mesh as a check (10 atoms, 980 k-points): 91 s on 4 vCPUs (Intel Xeon).", "r²SCAN single point (10 atoms, 450 k-points): 33 s on 4 vCPUs (Intel Xeon).", "Together these used 18 vCPU-minutes."]}}